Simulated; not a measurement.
{"formula": "Y2Se3", "space_group": "Fddd", "property": "point defect", "of": {"defect": "Mg on Y's site", "site": ["Y", "16g", 0.125, 0.125, 0.0409]}, "method": {"name": "HSE06 supercell at one k-point, with the atoms held where r²SCAN+rVV10 left them after a search in PBEsol, and corrected for its size", "program": "VASP 6.6.1, with our DFT code for the band gap and the permittivities, and pydefect 0.10.1 for the correction", "known_error": "Only two deep acceptors' levels were checked, which were 0.06 and 0.13 eV deeper than measured; it binds localised holes less deeply than our study in r²SCAN, by up to 2 eV in the widest gaps."}, "notes": ["This Mg has no valence electron left to give once the defect's charge is −1, so at +1 the further holes are on the host's atoms. Only the nearest neighbours are listed, so longer bonds may be left out.", "The remaining notes are on the crystal's structure and ground state.", "The gap in r²SCAN+rVV10 is typically 20 to 30% too narrow, by our tests."], "caution": "Some of these results are doubtful; see the notes after them.", "structure": {"origin_choice": 2, "cell": {"a": 8.176, "b": 11.46, "c": 24.404}, "sites": [["Y", "16g", 0.125, 0.125, 0.0409], ["Y", "16g", 0.125, 0.125, 0.3779], ["Se", "16e", 0.368, 0.125, 0.125], ["Se", "32h", 0.1178, 0.3729, 0.2063]], "relaxed_in": "r²SCAN+rVV10", "starting_structure": "a calculated one from the Materials Project"}, "values": {"host_band_gap_eV": 2.07, "stable_charges": null, "transition_levels": [{"charges": "+1/-1", "above_valence_band_eV": null, "below_conduction_band_eV": null}]}, "ground_state": {"method": "r²SCAN+rVV10", "program": "our DFT code", "energy_above_hull_meV_per_atom": 0, "magnetic_order": "none"}, "notes_on_the_results": {"notes": ["Charges from +1 to −1 were calculated, in a supercell of 60 atoms whose images lie 11.5 Å apart. There, at one mean-value k-point, away from Γ, VASP relaxed ten defect structures with PBEsol, and then, with r²SCAN+rVV10, the best at each charge that the defect held. A relaxation stops, often at its first step in the second functional, once it is predicted to gain under 4 meV more in the first or 8 meV in the second, and that gain is counted. One that runs out of steps may have up to 50 meV left. The size correction (after Kumagai and Oba) uses a static permittivity of 14.3 to 15.1 by axis. Of two sites it is on the one that is lowest at a charge of −1, by 0.01 eV in PBEsol. Its other charges were started only there, and on another site its levels may differ.", "VASP then ran HSE06 on three of the defect's structures and on the perfect cell, with the atoms held. Those are the states that were stable in r²SCAN or might become so, and the hybrid hasn't tested any other charge. The valence-band top is the perfect cell's highest level, moved by r²SCAN's step from its k-point to the true top, and the gap of 2.1 eV is HSE06's by our DFT code.", "As the Fermi level rises through the gap, the defect's charge seems to go from +1 to −1. (+1/−1) isn't settled: at a charge of 0, the study in r²SCAN, with self-interaction taken out, traps its hole, and the hybrid binds it less than that study does, and by under 0.6 eV if at all, on a structure from that study. Whatever that state's energy, the charges +1 and −1 cross 0.23 eV above the valence-band top and 1.84 eV below the conduction-band bottom, so the acceptor level is at least that deep. The charge of +1 may not be stable at all, since the state at a charge of 0 may lie lower.", "Counting from the valence-band top, the study from r²SCAN+rVV10's energies, in the same gap, has (0/−1) at 0.39 eV. That study's energy at a charge of 0 isn't plain r²SCAN's, whose self-interaction tends to spread a carrier. The trapped hole's energy is taken from its orbital, as calculated in the same structure without that carrier.", "At a charge of −1, it has 6 Se at 2.74 to 2.93 Å, where Y had 6 Se at 2.85 Å. At a charge of +1, it has 5 Se at 2.55 to 2.92 Å, where Y had 6 Se at 2.85 Å (of which 1 Se is now 3.24 Å away), and lies 0.6 Å off the site, and 2 Se atoms have moved 0.7 to 0.9 Å towards the defect's site, and two Se have formed a bond of 2.47 Å.", "With self-interaction taken out, the study in r²SCAN traps a hole 0.39 eV from the valence-band top, at a charge of 0. Methods can differ by half an eV or more on such a carrier, even on one structure.", "These further numbers aren't settled. A state at a charge of 0 isn't counted, since a carrier is bound less than in r²SCAN with its self-interaction taken out. If it is counted, then by HSE06's own states, at +1, 0 and −1, the metastable (0/−1) lies 0.17 eV above the valence-band top.", "No starting structure put a second hole into the first one's distortion, so a state with two may lie lower than any here, which would deepen its level or add one."]}, "run_times": {"this_property": ["Our DFT code, r²SCAN single point (20 atoms, 25 k-points): 19 s on 4 vCPUs (AMD EPYC).", "Our DFT code, r²SCAN single point (20 atoms, 96 k-points): 13 s on 16 vCPUs (AMD EPYC).", "Our DFT code, r²SCAN single point with band energies (20 atoms, 25 k-points, bands at 33 k-points): 14 s on 16 vCPUs (AMD EPYC).", "Our DFT code, r²SCAN single point with band energies (20 atoms, 25 k-points, bands at 8 k-points): 22 s on 4 vCPUs (AMD EPYC).", "Our DFT code, HSE06 single point with band energies (20 atoms, 25 k-points, bands at 1 k-point): 2.8 min on 32 vCPUs (AMD EPYC).", "Our DFT code, r²SCAN single point with band energies (20 atoms, 32 k-points, bands at 4 k-points): 20 s on 4 vCPUs (AMD EPYC).", "Our DFT code, r²SCAN DFPT Γ-point phonons, permittivity and Born charges with their ground state (20 atoms, 32 k-points, further k-points of its own for the field's response): 2.4 min on 16 vCPUs (AMD EPYC).", "pydefect, finite-size charge corrections, 18 runs: 2 to 4 s each on 4 vCPUs (AMD EPYC), summing to 51 s.", "Its runs, timed or not, include those on the perfect crystal, and the semilocal search for the defect's structures."]}}